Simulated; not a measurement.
{"formula": "CdPtGeO5", "space_group": "C2/c", "property": "point defect", "of": {"defect": "Ho on Cd's site"}, "method": {"name": "r²SCAN supercell at one k-point, searched from several starting structures in PBEsol, corrected for its size, and set against HSE06's band edges, with the 4f electrons of Ho held in the core, as many as Ho³⁺ has", "program": "VASP 6.6.1, with our DFT code for the band edges and the permittivity, and pydefect 0.10.1 for the correction", "known_error": "This sort of defect wasn't checked systematically, but donors' levels deeper than 0.1 eV were 0.4 eV from measured ones on average, and anion vacancies' 0.6 eV; any level at which the 4f shell of Ho gains or loses an electron is missing, and so is any charge that needs one; formation energies were 0.5 eV off for Schottky and Frenkel pairs, nearly all in halides, and a like calculation of neutral oxygen vacancies was 0.8 eV off."}, "notes": ["Charges from +1 to −1 were calculated, in a supercell of 80 atoms whose images lie 10.1 Å apart. There, at one mean-value k-point, away from Γ, VASP relaxed ten defect structures with PBEsol, and then, with r²SCAN, the best at each charge that the defect held. A relaxation stops, often at its first step in the second functional, once it is predicted to gain under 4 meV more in the first or 8 meV in the second, and that gain is counted. One that runs out of steps may have up to 50 meV left. The size correction (after Kumagai and Oba) uses a static permittivity of 9.5 to 16.1 by axis.", "Only the nearest neighbours are listed, so longer bonds may be left out.", "The remaining notes are on the crystal's structure and ground state.", "The gap of an oxide of Zn, Cd, In or tetravalent Sn in r²SCAN is often half the real one."], "caution": "Some of these results are doubtful; see the notes after them.", "values": {"host_band_gap_eV": 2.36, "stable_charges": [1, 0], "further_charges_may_be_stable": true, "transition_levels": [{"charges": "+1/0", "above_valence_band_eV": 1.75, "below_conduction_band_eV": 0.61, "kind": "electron localised at the defect"}], "formation_energy_with_fermi_level_at_valence_band_top_eV": {"+1": 0.24, "0": 1.99}, "formation_energy_with_fermi_level_in_mid_gap_eV": 1.42, "growth_for_these_energies": {"chemical_potentials_from_elements_at_0_K_eV": {"Ho": -9.98, "Cd": -2.4}, "in_equilibrium_with": ["the phases into which the crystal would decompose, in its place", "solid GeO₂ from the Materials Project", "solid Cd₂Ge₃O₈ from Alexandria", "solid Cd₂Pt₃O₈ (structure by analogy)", "solid CdPt₃O₆ from the Materials Project", "solid Ho₂Pt₂O₇ from the Materials Project"]}, "unpaired_electrons_outside_4f_shells": {"+1": 0, "0": 1}, "capture_of_a_carrier": {"charge_before": 0, "captures": "hole", "zero_phonon_line_eV": 1.75, "relaxation_energy_eV": 0.75, "mean_phonon_energy_meV": 62, "huang_rhys_factor": 12.2, "classical_barrier_to_nonradiative_capture_eV": 0.33, "emission_peak_if_radiative_eV": 1.0, "emission_width_at_300_K_eV": 0.56}}, "structure": {"cell": {"a": 6.69, "b": 8.858, "c": 7.206, "beta": 114.86}, "sites": [["Cd", "4e", 0, 0.3355, 0.25], ["Pt", "4a", 0, 0, 0], ["Ge", "4e", 0, 0.6848, 0.25], ["O", "4e", 0, 0.0933, 0.25], ["O", "8f", 0.1149, 0.2054, 0.6159], ["O", "8f", 0.1835, 0.4458, 0.9252]], "relaxed_in": "r²SCAN", "starting_structure": "a calculated one from the Alexandria database"}, "ground_state": {"method": "r²SCAN", "program": "our DFT code", "energy_above_hull_meV_per_atom": 38, "magnetic_order": "none"}, "notes_on_the_results": {"notes": ["Aligned by the mean electrostatic potential, HSE06's valence-band top lies 0.92 eV below r²SCAN's, and its conduction-band bottom 0.48 eV above r²SCAN's, whose gap is 0.97 eV with the supercell's settings. These values leave out spin–orbit coupling, which widens the ground state's gap by 0.07 eV. Unless it is said below, a deep level stays put while those edges move, so its depth changes by that edge's shift.", "At the level (+1/0) the electron is localised on a single Pt (one with 6 O neighbours). Its energy is taken from the orbital that it fills, in the distorted cell with that orbital empty, since r²SCAN would spread it out, and moves with the conduction-band bottom from r²SCAN to HSE06. It isn't known whether the defect can turn negative, since no starting structure put a second electron into the first one's distortion.", "At a charge of +1, it has 7 O at 2.14 to 2.54 Å, where Cd had 7 O at 2.15 to 2.68 Å. At a charge of 0 the defect has the localised electron. 54% of its orbital is on one Pt, with 21% in all on two O nearby. The Pt's 6 bonds to O, of 1.97 to 2.03 Å, change by between −0.01 and +0.17 Å.", "By these energies the crystal can't form from O₂ at 1000 K and 1 bar (−1.10 eV for O), so, of the growths that its competing phases allow, the one that needs the least of that gas is taken, whether or not it is the best. These energies put the crystal 38 meV per atom above its competing phases of other formulas, so it is taken as level with them, which narrows the chemical potentials' range or fixes them.", "At a charge of 0 the defect can capture a hole from the valence-band top, which frees 1.75 eV. The atoms then move, by 2.9 amu^½ Å in mass-weighted distance, and give 0.75 eV to phonons, so the emission peaks at 1.00 eV. Of that relaxation, 0.15 eV is the correction for the cell's size, mostly for the ions' polarisation beyond it. The motion and its forces are only those within the cell. By the forces that set off that motion, the phonons' mean energy is 62 meV, and so the Huang–Rhys factor is 12. That makes the band 0.51 eV wide at half its height in the cold, and 0.56 eV at 300 K. The two states' parabolas cross 0.33 eV up, which is the classical barrier to capture without light. Any error in HSE06's gap passes into these energies. Stiff modes rule the phonons' mean energy, so the Huang–Rhys factor is a lower bound. This isn't the light of a transition within Ho's own d or f shells, which wasn't calculated. In our tests in GaN, this method's emission peaks were 0.15 to 0.9 eV too low.", "The 4f electrons of Ho are held in the core, so any band edge, level or trapping that they would bring is left out. At a charge of −1 the extra electrons spread widely from each of the search's usual starting structures that settled in PBEsol, whose conduction band lies too low. A DX centre isn't ruled out.", "By this method an electron also traps itself in the perfect crystal, by 0.24 eV, so no more than the rest of its depth binds it to the defect."]}, "run_times": {"this_property": ["Our DFT code, r²SCAN single point (16 atoms, 48 k-points): 11 s on 4 vCPUs (Intel Xeon).", "Our DFT code, HSE06 single point with band energies (16 atoms, 84 k-points, bands at 4 k-points): 83 s on 16 vCPUs (AMD EPYC).", "Our DFT code, r²SCAN single point with band energies (16 atoms, 120 k-points, bands at 4 k-points): 18 s on 4 vCPUs (Intel Xeon).", "Our DFT code, r²SCAN DFPT Γ-point phonons, permittivity and Born charges with their ground state (16 atoms, 144 k-points, further k-points of its own for the field's response): 2.0 min on 16 vCPUs (AMD EPYC).", "pydefect, finite-size charge corrections, 16 runs: 2 to 3 s each on 4 vCPUs (Intel Xeon), summing to 37 s.", "Its runs, timed or not, include those on the perfect crystal, and any on an element, but not those behind its hull of competing phases."]}}